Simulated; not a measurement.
{"material": "amorphous Lu₂O₃ on 4H-SiC", "family": "amorphous insulators on GaN and silicon carbide", "design": {"channel": "4H-SiC", "host": "Lu", "guest": null, "share": 0.1, "nitrogen": 0}, "what": "one periodic stack of amorphous Lu₂O₃ and 4H-SiC(0001), with two interfaces", "formula": "Lu38C120H24O69Si120", "method": "Quenched from the melt with the learned potential PET-MAD, and partly relaxed in r²SCAN with the channel's inner planes held. The barriers use this stack's line-up, HSE06 edges for the channel, and dielectric-dependent PBE0 edges for the vibrating glass. The channel is two mirrored halves, whose backs are capped with hydrogen and face each other across a gap.", "check_against_measurements": {"summary": "Barriers for holes were compared with 18 photoemission values from three groups, mostly of simple oxides on GaN. A change of insulator within one group's values was 0.63 eV off, against 1.03 eV for predicting no change, but among the metal oxides alone it was hardly better than predicting no change. Barriers for electrons failed the same check (1.6 eV off, no better than no change), and oxynitrides, the interface's own dipole and the other properties are unchecked.", "properties": {"barrier for holes": {"bar": "missed, with an error in a change of 0.63 eV, where 0.5 was allowed and predicting no change gives 1.03", "least_change_taken_as_resolved": "0.65 eV"}}, "failed": {"barrier for electrons": "an error in a change of 1.63 eV, against a bar of 0.50 and 1.60 for predicting no change"}}, "known_limit": "Against 12 measured cases on GaN and SiC, ten of this method's conduction edges were within about 0.8 eV, as often high as low. MgO's was about 3 eV too low, and that of an oxide of Al and Ti 1.5 eV too high. So a change in the barrier for electrons between insulators was no better than predicting none.", "caveats": ["By our own rule, a cell is partly crystallised if its cations' strongest Bragg peak is over half a perfect crystal's. Glassy ones have 0.15 to 0.4 of it, and some lie between.", "The hybrid's gaps of these glasses can miss those of real films by about 2 eV either way. Silica's is 9.9 eV against a measured 8.9 (Afanas'ev and Stesmans, 2000), and MgO's barriers on GaN are 2.3 eV for holes and 0.1 for electrons, against a measured 1.2 and 2.8 (Supardan and colleagues, 2019)."], "caution": "Some of these results are doubtful; see the notes after them.", "quench_ps": 13.8, "partly_crystallised": false, "strongest_bragg_peak_of_the_cations": 0.414, "barriers_ev": {"electrons": 0.261, "holes": 2.096}, "r2scan_gap_at_one_k_point_ev": 2.435, "largest_force_left_ev_angstrom": 0.149, "structure_from_learned_potential": {"lattice_angstrom": [[9.228, 5.328, 0.0], [-9.228, 5.328, 0.0], [0.0, 0.0, 44.469]], "sites_fractional": [["Si", 0.9906, 0.5005, 0.6162], ["Si", 0.1604, 0.8285, 0.6167], ["Si", 0.0011, 0.999, 0.6156], ["Si", 0.1565, 0.3304, 0.6169], ["Si", 0.3273, 0.6594, 0.6168], ["Si", 0.33, 0.1645, 0.6145], ["Si", 0.4922, 0.4947, 0.6176], ["Si", 0.6646, 0.8302, 0.617], ["Si", 0.4871, 0.9855, 0.6159], ["Si", 0.6586, 0.325, 0.6168], ["Si", 0.8241, 0.6608, 0.6173], ["Si", 0.8265, 0.1621, 0.6154], ["C", 0.1623, 0.6635, 0.6025], ["C", 0.3265, 0.9948, 0.6018], ["C", 0.1635, 0.1671, 0.6018], ["C", 0.327, 0.4937, 0.6028], ["C", 0.4958, 0.8254, 0.6022], ["C", 0.497, 0.3322, 0.6022], ["C", 0.6592, 0.6616, 0.603], ["C", 0.8316, 0.9977, 0.6025], ["C", 0.6577, 0.1578, 0.6026], ["C", 0.8237, 0.495, 0.6022], ["C", 0.9938, 0.828, 0.6027], ["C", 0.9917, 0.3317, 0.6024], ["Si", 0.1661, 0.6663, 0.5599], ["Si", 0.332, 0.9988, 0.5594], ["Si", 0.1661, 0.1672, 0.5595], ["Si", 0.3325, 0.4989, 0.56], ["Si", 0.4994, 0.8317, 0.5598], ["Si", 0.5, 0.334, 0.5597], ["Si", 0.665, 0.6655, 0.5601], ["Si", 0.833, 0.9996, 0.5597], ["Si", 0.665, 0.1651, 0.5598], ["Si", 0.8314, 0.4992, 0.5598], ["Si", 0.9989, 0.8321, 0.5599], ["Si", 0.9987, 0.3333, 0.5597], ["C", 0.1667, 0.5, 0.5456], ["C", 0.3333, 0.8333, 0.5456], ["C", 0.1667, 1.0, 0.5456], ["C", 0.3333, 0.3333, 0.5456], ["C", 0.5, 0.6667, 0.5456], ["C", 0.5, 0.1667, 0.5456], ["C", 0.6667, 0.5, 0.5456], ["C", 0.8333, 0.8333, 0.5456], ["C", 0.6667, 1.0, 0.5456], ["C", 0.8333, 0.3333, 0.5456], ["C", 0.0, 0.6667, 0.5456], ["C", 0.0, 0.1667, 0.5456], ["Si", 0.1667, 0.5, 0.503], ["Si", 0.3333, 0.8333, 0.503], ["Si", 0.1667, 1.0, 0.503], ["Si", 0.3333, 0.3333, 0.503], ["Si", 0.5, 0.6667, 0.503], ["Si", 0.5, 0.1667, 0.503], ["Si", 0.6667, 0.5, 0.503], ["Si", 0.8333, 0.8333, 0.503], ["Si", 0.6667, 1.0, 0.503], ["Si", 0.8333, 0.3333, 0.503], ["Si", 0.0, 0.6667, 0.503], ["Si", 0.0, 0.1667, 0.503], ["C", 0.1667, 0.6667, 0.4888], ["C", 0.3333, 0.0, 0.4888], ["C", 0.1667, 0.1667, 0.4888], ["C", 0.3333, 0.5, 0.4888], ["C", 0.5, 0.8333, 0.4888], ["C", 0.5, 0.3333, 0.4888], ["C", 0.6667, 0.6667, 0.4888], ["C", 0.8333, 0.0, 0.4888], ["C", 0.6667, 0.1667, 0.4888], ["C", 0.8333, 0.5, 0.4888], ["C", 0.0, 0.8333, 0.4888], ["C", 0.0, 0.3333, 0.4888], ["Si", 0.1667, 0.6667, 0.4464], ["Si", 0.3333, 0.0, 0.4464], ["Si", 0.1667, 0.1667, 0.4464], ["Si", 0.3333, 0.5, 0.4464], ["Si", 0.5, 0.8333, 0.4464], ["Si", 0.5, 0.3333, 0.4464], ["Si", 0.6667, 0.6667, 0.4464], ["Si", 0.8333, 0.0, 0.4464], ["Si", 0.6667, 0.1667, 0.4464], ["Si", 0.8333, 0.5, 0.4464], ["Si", 0.0, 0.8333, 0.4464], ["Si", 0.0, 0.3333, 0.4464], ["C", 1.0, 0.5, 0.4324], ["C", 0.1667, 0.8333, 0.4324], ["C", 0.0, 0.0, 0.4324], ["C", 0.1667, 0.3333, 0.4324], ["C", 0.3333, 0.6667, 0.4324], ["C", 0.3333, 0.1667, 0.4324], ["C", 0.5, 0.5, 0.4324], ["C", 0.6667, 0.8333, 0.4324], ["C", 0.5, 1.0, 0.4324], ["C", 0.6667, 0.3333, 0.4324], ["C", 0.8333, 0.6667, 0.4324], ["C", 0.8333, 0.1667, 0.4324], ["Si", 1.0, 0.5, 0.3898], ["Si", 0.1667, 0.8333, 0.3898], ["Si", 0.0, 0.0, 0.3898], ["Si", 0.1667, 0.3333, 0.3898], ["Si", 0.3333, 0.6667, 0.3898], ["Si", 0.3333, 0.1667, 0.3898], ["Si", 0.5, 0.5, 0.3898], ["Si", 0.6667, 0.8333, 0.3898], ["Si", 0.5, 1.0, 0.3898], ["Si", 0.6667, 0.3333, 0.3898], ["Si", 0.8333, 0.6667, 0.3898], ["Si", 0.8333, 0.1667, 0.3898], ["C", 0.1667, 0.6667, 0.3756], ["C", 0.3333, 0.0, 0.3756], ["C", 0.1667, 0.1667, 0.3756], ["C", 0.3333, 0.5, 0.3756], ["C", 0.5, 0.8333, 0.3756], ["C", 0.5, 0.3333, 0.3756], ["C", 0.6667, 0.6667, 0.3756], ["C", 0.8333, 0.0, 0.3756], ["C", 0.6667, 0.1667, 0.3756], ["C", 0.8333, 0.5, 0.3756], ["C", 0.0, 0.8333, 0.3756], ["C", 0.0, 0.3333, 0.3756], ["H", 0.1667, 0.6667, 0.3515], ["H", 0.3333, 0.0, 0.3515], ["H", 0.1667, 0.1667, 0.3515], ["H", 0.3333, 0.5, 0.3515], ["H", 0.5, 0.8333, 0.3515], ["H", 0.5, 0.3333, 0.3515], ["H", 0.6667, 0.6667, 0.3515], ["H", 0.8333, 0.0, 0.3515], ["H", 0.6667, 0.1667, 0.3515], ["H", 0.8333, 0.5, 0.3515], ["H", 0.0, 0.8333, 0.3515], ["H", 0.0, 0.3333, 0.3515], ["Si", 0.0066, 0.5052, 0.9996], ["Si", 0.1685, 0.8382, 0.0017], ["Si", 0.0009, 0.0025, 0.9998], ["Si", 0.1671, 0.3341, 0.9979], ["Si", 0.3389, 0.6724, 0.9992], ["Si", 0.3381, 0.1703, 0.0002], ["Si", 0.5052, 0.5021, 0.9999], ["Si", 0.6706, 0.8374, 0.0002], ["Si", 0.5031, 0.0038, 0.9987], ["Si", 0.673, 0.3387, 0.0006], ["Si", 0.8421, 0.6712, 0.0006], ["Si", 0.8348, 0.1745, 0.9988], ["C", 0.172, 0.6711, 0.014], ["C", 0.3373, 0.0042, 0.0142], ["C", 0.1696, 0.1696, 0.0133], ["C", 0.3361, 0.5019, 0.0123], ["C", 0.5035, 0.8369, 0.0138], ["C", 0.5039, 0.3366, 0.014], ["C", 0.6706, 0.6692, 0.0136], ["C", 0.8356, 0.0057, 0.0134], ["C", 0.6683, 0.1699, 0.0139], ["C", 0.8394, 0.5035, 0.0145], ["C", 0.0027, 0.8386, 0.0152], ["C", 0.0038, 0.3369, 0.0135], ["Si", 0.1676, 0.6671, 0.0566], ["Si", 0.3343, 0.0009, 0.0566], ["Si", 0.167, 0.1672, 0.0562], ["Si", 0.3335, 0.5002, 0.0559], ["Si", 0.5004, 0.834, 0.0564], ["Si", 0.5006, 0.3339, 0.0567], ["Si", 0.6671, 0.6669, 0.0565], ["Si", 0.8337, 0.0012, 0.0563], ["Si", 0.6669, 0.167, 0.0564], ["Si", 0.8345, 0.5004, 0.0567], ["Si", 0.0002, 0.8343, 0.0571], ["Si", 0.0006, 0.3338, 0.0562], ["C", 0.1667, 0.5, 0.0707], ["C", 0.3333, 0.8333, 0.0707], ["C", 0.1667, 1.0, 0.0707], ["C", 0.3333, 0.3333, 0.0707], ["C", 0.5, 0.6667, 0.0707], ["C", 0.5, 0.1667, 0.0707], ["C", 0.6667, 0.5, 0.0707], ["C", 0.8333, 0.8333, 0.0707], ["C", 0.6667, 1.0, 0.0707], ["C", 0.8333, 0.3333, 0.0707], ["C", 0.0, 0.6667, 0.0707], ["C", 0.0, 0.1667, 0.0707], ["Si", 0.1667, 0.5, 0.1132], ["Si", 0.3333, 0.8333, 0.1132], ["Si", 0.1667, 1.0, 0.1132], ["Si", 0.3333, 0.3333, 0.1132], ["Si", 0.5, 0.6667, 0.1132], ["Si", 0.5, 0.1667, 0.1132], ["Si", 0.6667, 0.5, 0.1132], ["Si", 0.8333, 0.8333, 0.1132], ["Si", 0.6667, 1.0, 0.1132], ["Si", 0.8333, 0.3333, 0.1132], ["Si", 0.0, 0.6667, 0.1132], ["Si", 0.0, 0.1667, 0.1132], ["C", 0.1667, 0.6667, 0.1274], ["C", 0.3333, 0.0, 0.1274], ["C", 0.1667, 0.1667, 0.1274], ["C", 0.3333, 0.5, 0.1274], ["C", 0.5, 0.8333, 0.1274], ["C", 0.5, 0.3333, 0.1274], ["C", 0.6667, 0.6667, 0.1274], ["C", 0.8333, 0.0, 0.1274], ["C", 0.6667, 0.1667, 0.1274], ["C", 0.8333, 0.5, 0.1274], ["C", 0.0, 0.8333, 0.1274], ["C", 0.0, 0.3333, 0.1274], ["Si", 0.1667, 0.6667, 0.1699], ["Si", 0.3333, 0.0, 0.1699], ["Si", 0.1667, 0.1667, 0.1699], ["Si", 0.3333, 0.5, 0.1699], ["Si", 0.5, 0.8333, 0.1699], ["Si", 0.5, 0.3333, 0.1699], ["Si", 0.6667, 0.6667, 0.1699], ["Si", 0.8333, 0.0, 0.1699], ["Si", 0.6667, 0.1667, 0.1699], ["Si", 0.8333, 0.5, 0.1699], ["Si", 0.0, 0.8333, 0.1699], ["Si", 0.0, 0.3333, 0.1699], ["C", 1.0, 0.5, 0.1839], ["C", 0.1667, 0.8333, 0.1839], ["C", 0.0, 0.0, 0.1839], ["C", 0.1667, 0.3333, 0.1839], ["C", 0.3333, 0.6667, 0.1839], ["C", 0.3333, 0.1667, 0.1839], ["C", 0.5, 0.5, 0.1839], ["C", 0.6667, 0.8333, 0.1839], ["C", 0.5, 1.0, 0.1839], ["C", 0.6667, 0.3333, 0.1839], ["C", 0.8333, 0.6667, 0.1839], ["C", 0.8333, 0.1667, 0.1839], ["Si", 1.0, 0.5, 0.2265], ["Si", 0.1667, 0.8333, 0.2265], ["Si", 0.0, 0.0, 0.2265], ["Si", 0.1667, 0.3333, 0.2265], ["Si", 0.3333, 0.6667, 0.2265], ["Si", 0.3333, 0.1667, 0.2265], ["Si", 0.5, 0.5, 0.2265], ["Si", 0.6667, 0.8333, 0.2265], ["Si", 0.5, 1.0, 0.2265], ["Si", 0.6667, 0.3333, 0.2265], ["Si", 0.8333, 0.6667, 0.2265], ["Si", 0.8333, 0.1667, 0.2265], ["C", 0.1667, 0.6667, 0.2407], ["C", 0.3333, 0.0, 0.2407], ["C", 0.1667, 0.1667, 0.2407], ["C", 0.3333, 0.5, 0.2407], ["C", 0.5, 0.8333, 0.2407], ["C", 0.5, 0.3333, 0.2407], ["C", 0.6667, 0.6667, 0.2407], ["C", 0.8333, 0.0, 0.2407], ["C", 0.6667, 0.1667, 0.2407], ["C", 0.8333, 0.5, 0.2407], ["C", 0.0, 0.8333, 0.2407], ["C", 0.0, 0.3333, 0.2407], ["H", 0.1667, 0.6667, 0.2647], ["H", 0.3333, 0.0, 0.2647], ["H", 0.1667, 0.1667, 0.2647], ["H", 0.3333, 0.5, 0.2647], ["H", 0.5, 0.8333, 0.2647], ["H", 0.5, 0.3333, 0.2647], ["H", 0.6667, 0.6667, 0.2647], ["H", 0.8333, 0.0, 0.2647], ["H", 0.6667, 0.1667, 0.2647], ["H", 0.8333, 0.5, 0.2647], ["H", 0.0, 0.8333, 0.2647], ["H", 0.0, 0.3333, 0.2647], ["O", 0.8365, 0.1917, 0.9622], ["Lu", 0.2948, 0.4737, 0.6868], ["O", 0.2709, 0.9138, 0.9091], ["Lu", 0.1778, 0.012, 0.9362], ["O", 0.4839, 0.4886, 0.656], ["O", 0.8636, 0.4739, 0.8543], ["O", 0.9604, 0.3099, 0.8999], ["Lu", 0.6205, 0.1103, 0.6813], ["O", 0.4651, 0.9535, 0.6522], ["Lu", 0.1795, 0.7014, 0.9335], ["O", 0.6442, 0.3025, 0.6535], ["O", 0.7694, 0.9888, 0.832], ["O", 0.677, 0.9798, 0.7086], ["O", 0.4711, 0.6613, 0.8017], ["Lu", 0.6562, 0.6704, 0.688], ["O", 0.104, 0.1033, 0.9021], ["O", 0.6437, 0.4871, 0.7101], ["O", 0.2128, 0.2621, 0.7956], ["Lu", 0.7955, 0.1497, 0.8672], ["Lu", 0.0826, 0.4922, 0.8707], ["O", 0.5121, 0.4984, 0.9616], ["O", 0.5045, 0.0014, 0.9623], ["O", 0.1323, 0.5522, 0.7008], ["Lu", 0.1898, 0.025, 0.683], ["O", 0.2186, 0.4543, 0.7538], ["O", 0.5881, 0.9783, 0.7679], ["Lu", 0.6854, 0.6491, 0.8039], ["O", 0.1378, 0.3356, 0.6536], ["O", 0.7661, 0.2844, 0.7109], ["Lu", 0.9596, 0.1432, 0.9307], ["O", 0.9736, 0.5106, 0.6526], ["O", 0.9846, 0.1962, 0.7115], ["O", 0.4276, 0.0859, 0.7031], ["O", 0.465, 0.8613, 0.8594], ["O", 0.1616, 0.8482, 0.7094], ["O", 0.8879, 0.8359, 0.7027], ["Lu", 0.1154, 0.8078, 0.8074], ["Lu", 0.1027, 0.5741, 0.749], ["Lu", 0.9755, 0.0498, 0.8122], ["O", 0.3494, 0.9555, 0.8112], ["O", 0.9875, 0.2953, 0.8356], ["Lu", 0.2442, 0.4773, 0.8037], ["O", 0.2575, 0.5965, 0.9018], ["Lu", 0.1546, 0.2343, 0.7468], ["O", 0.9423, 0.0562, 0.7641], ["O", 0.1614, 0.8429, 0.9653], ["O", 0.6691, 0.1951, 0.8335], ["Lu", 0.5102, 0.7532, 0.7524], ["Lu", 0.567, 0.971, 0.8163], ["O", 0.41, 0.2104, 0.8505], ["Lu", 0.796, 0.1303, 0.7451], ["Lu", 0.2389, 0.2433, 0.8675], ["O", 0.6736, 0.8349, 0.963], ["Lu", 0.3159, 0.9472, 0.863], ["O", 0.145, 0.0376, 0.8357], ["O", 0.9277, 0.6235, 0.7387], ["O", 0.7617, 0.0142, 0.9057], ["O", 0.1085, 0.7608, 0.8535], ["Lu", 0.9695, 0.6725, 0.688], ["O", 0.3869, 0.3598, 0.9038], ["O", 0.8139, 0.6567, 0.654], ["Lu", 0.9258, 0.8323, 0.7508], ["O", 0.6395, 0.2375, 0.8997], ["Lu", 0.3726, 0.997, 0.7484], ["O", 0.2794, 0.4669, 0.8518], ["Lu", 0.3414, 0.1583, 0.8031], ["O", 0.1023, 0.5873, 0.7994], ["O", 0.6816, 0.8366, 0.6537], ["O", 0.1573, 0.8273, 0.6541], ["O", 0.3353, 0.1664, 0.6508], ["O", 0.0163, 0.5145, 0.9628], ["Lu", 0.8651, 0.3857, 0.8105], ["O", 0.4901, 0.2193, 0.7648], ["O", 0.8783, 0.3433, 0.7648], ["O", 0.3457, 0.1738, 0.9626], ["O", 0.821, 0.1588, 0.6533], ["O", 0.6963, 0.7241, 0.7568], ["Lu", 0.8473, 0.3944, 0.9296], ["O", 0.4649, 0.6653, 0.7066], ["Lu", 0.6931, 0.6646, 0.9371], ["Lu", 0.9584, 0.3495, 0.6828], ["O", 0.3217, 0.6474, 0.6534], ["O", 0.343, 0.676, 0.9617], ["O", 0.0025, 0.0063, 0.9627], ["O", 0.5377, 0.6923, 0.911], ["O", 0.9125, 0.8113, 0.802], ["Lu", 0.3154, 0.7847, 0.6888], ["O", 0.3182, 0.7717, 0.742], ["O", 0.6793, 0.3478, 0.9638], ["O", 0.7118, 0.512, 0.9078], ["O", 0.8537, 0.6768, 0.9644], ["O", 0.2814, 0.2626, 0.7059], ["Lu", 0.8918, 0.6602, 0.8738], ["O", 0.1765, 0.9808, 0.7684], ["O", 0.1642, 0.3305, 0.9607], ["O", 0.7238, 0.4753, 0.7957], ["Lu", 0.3342, 0.4966, 0.9322], ["Lu", 0.4903, 0.3113, 0.6853], ["Lu", 0.6276, 0.3576, 0.862], ["O", 0.6632, 0.6085, 0.8525], ["Lu", 0.5201, 0.3037, 0.9306], ["O", 0.0211, 0.0108, 0.6523], ["Lu", 0.4785, 0.6635, 0.8649], ["Lu", 0.5705, 0.8995, 0.9303], ["O", 0.9973, 0.5918, 0.9052], ["Lu", 0.712, 0.4078, 0.7484], ["Lu", 0.8591, 0.0039, 0.6821]]}, "structure_after_r2scan": {"lattice_angstrom": [[9.228, 5.328, 0.0], [-9.228, 5.328, 0.0], [0.0, 0.0, 44.469]], "sites_fractional": [["Si", 0.993, 0.5013, 0.6162], ["Si", 0.1632, 0.8295, 0.6166], ["Si", 0.0035, 0.0, 0.6155], ["Si", 0.1595, 0.3316, 0.6168], ["Si", 0.3305, 0.6614, 0.6167], ["Si", 0.3322, 0.1653, 0.6146], ["Si", 0.4952, 0.4959, 0.6174], ["Si", 0.6671, 0.8313, 0.617], ["Si", 0.4904, 0.9874, 0.616], ["Si", 0.6612, 0.3258, 0.6168], ["Si", 0.8269, 0.6619, 0.6171], ["Si", 0.8294, 0.1633, 0.6154], ["C", 0.1647, 0.6644, 0.6026], ["C", 0.329, 0.9959, 0.6019], ["C", 0.1658, 0.1679, 0.6017], ["C", 0.3296, 0.4953, 0.6028], ["C", 0.4983, 0.8271, 0.6022], ["C", 0.499, 0.3328, 0.6023], ["C", 0.6618, 0.6628, 0.603], ["C", 0.8338, 0.9986, 0.6025], ["C", 0.6603, 0.1589, 0.6026], ["C", 0.8261, 0.4959, 0.6022], ["C", 0.9964, 0.8291, 0.6027], ["C", 0.9944, 0.3328, 0.6024], ["Si", 0.1665, 0.6664, 0.5599], ["Si", 0.3324, 0.9988, 0.5596], ["Si", 0.1666, 0.1673, 0.5595], ["Si", 0.3329, 0.4991, 0.56], ["Si", 0.4999, 0.8319, 0.5598], ["Si", 0.5003, 0.3341, 0.5597], ["Si", 0.6654, 0.6656, 0.5601], ["Si", 0.8334, 0.9996, 0.5598], ["Si", 0.6654, 0.1651, 0.5598], ["Si", 0.8316, 0.4991, 0.5598], ["Si", 0.9994, 0.8323, 0.5599], ["Si", 0.999, 0.3334, 0.5598], ["C", 0.1667, 0.5, 0.5456], ["C", 0.3333, 0.8333, 0.5456], ["C", 0.1667, 1.0, 0.5456], ["C", 0.3333, 0.3333, 0.5456], ["C", 0.5, 0.6667, 0.5456], ["C", 0.5, 0.1667, 0.5456], ["C", 0.6667, 0.5, 0.5456], ["C", 0.8333, 0.8333, 0.5456], ["C", 0.6667, 1.0, 0.5456], ["C", 0.8333, 0.3333, 0.5456], ["C", 0.0, 0.6667, 0.5456], ["C", 0.0, 0.1667, 0.5456], ["Si", 0.1667, 0.5, 0.503], ["Si", 0.3333, 0.8333, 0.503], ["Si", 0.1667, 1.0, 0.503], ["Si", 0.3333, 0.3333, 0.503], ["Si", 0.5, 0.6667, 0.503], ["Si", 0.5, 0.1667, 0.503], ["Si", 0.6667, 0.5, 0.503], ["Si", 0.8333, 0.8333, 0.503], ["Si", 0.6667, 1.0, 0.503], ["Si", 0.8333, 0.3333, 0.503], ["Si", 0.0, 0.6667, 0.503], ["Si", 0.0, 0.1667, 0.503], ["C", 0.1667, 0.6667, 0.4888], ["C", 0.3333, 0.0, 0.4888], ["C", 0.1667, 0.1667, 0.4888], ["C", 0.3333, 0.5, 0.4888], ["C", 0.5, 0.8333, 0.4888], ["C", 0.5, 0.3333, 0.4888], ["C", 0.6667, 0.6667, 0.4888], ["C", 0.8333, 0.0, 0.4888], ["C", 0.6667, 0.1667, 0.4888], ["C", 0.8333, 0.5, 0.4888], ["C", 0.0, 0.8333, 0.4888], ["C", 0.0, 0.3333, 0.4888], ["Si", 0.1667, 0.6667, 0.4464], ["Si", 0.3333, 0.0, 0.4464], ["Si", 0.1667, 0.1667, 0.4464], ["Si", 0.3333, 0.5, 0.4464], ["Si", 0.5, 0.8333, 0.4464], ["Si", 0.5, 0.3333, 0.4464], ["Si", 0.6667, 0.6667, 0.4464], ["Si", 0.8333, 0.0, 0.4464], ["Si", 0.6667, 0.1667, 0.4464], ["Si", 0.8333, 0.5, 0.4464], ["Si", 0.0, 0.8333, 0.4464], ["Si", 0.0, 0.3333, 0.4464], ["C", 1.0, 0.5, 0.4324], ["C", 0.1667, 0.8333, 0.4324], ["C", 0.0, 0.0, 0.4324], ["C", 0.1667, 0.3333, 0.4324], ["C", 0.3333, 0.6667, 0.4324], ["C", 0.3333, 0.1667, 0.4324], ["C", 0.5, 0.5, 0.4324], ["C", 0.6667, 0.8333, 0.4324], ["C", 0.5, 1.0, 0.4324], ["C", 0.6667, 0.3333, 0.4324], ["C", 0.8333, 0.6667, 0.4324], ["C", 0.8333, 0.1667, 0.4324], ["Si", 1.0, 0.5, 0.3898], ["Si", 0.1667, 0.8333, 0.3898], ["Si", 0.0, 0.0, 0.3898], ["Si", 0.1667, 0.3333, 0.3898], ["Si", 0.3333, 0.6667, 0.3898], ["Si", 0.3333, 0.1667, 0.3898], ["Si", 0.5, 0.5, 0.3898], ["Si", 0.6667, 0.8333, 0.3898], ["Si", 0.5, 1.0, 0.3898], ["Si", 0.6667, 0.3333, 0.3898], ["Si", 0.8333, 0.6667, 0.3898], ["Si", 0.8333, 0.1667, 0.3898], ["C", 0.1667, 0.6667, 0.3756], ["C", 0.3333, 0.0, 0.3756], ["C", 0.1667, 0.1667, 0.3756], ["C", 0.3333, 0.5, 0.3756], ["C", 0.5, 0.8333, 0.3756], ["C", 0.5, 0.3333, 0.3756], ["C", 0.6667, 0.6667, 0.3756], ["C", 0.8333, 0.0, 0.3756], ["C", 0.6667, 0.1667, 0.3756], ["C", 0.8333, 0.5, 0.3756], ["C", 0.0, 0.8333, 0.3756], ["C", 0.0, 0.3333, 0.3756], ["H", 0.1667, 0.6667, 0.3515], ["H", 0.3333, 0.0, 0.3515], ["H", 0.1667, 0.1667, 0.3515], ["H", 0.3333, 0.5, 0.3515], ["H", 0.5, 0.8333, 0.3515], ["H", 0.5, 0.3333, 0.3515], ["H", 0.6667, 0.6667, 0.3515], ["H", 0.8333, 0.0, 0.3515], ["H", 0.6667, 0.1667, 0.3515], ["H", 0.8333, 0.5, 0.3515], ["H", 0.0, 0.8333, 0.3515], ["H", 0.0, 0.3333, 0.3515], ["Si", 0.0057, 0.5038, 0.9993], ["Si", 0.169, 0.8395, 0.0008], ["Si", 0.9998, 0.0049, 0.9998], ["Si", 0.1692, 0.3366, 0.9989], ["Si", 0.3401, 0.6688, 0.0002], ["Si", 0.3346, 0.1698, 0.0004], ["Si", 0.5033, 0.502, 0.0009], ["Si", 0.6732, 0.8355, 0.0014], ["Si", 0.502, 0.005, 0.9982], ["Si", 0.6717, 0.3378, 0.9994], ["Si", 0.8416, 0.6685, 0.0003], ["Si", 0.83, 0.1654, 0.9996], ["C", 0.1718, 0.6711, 0.0135], ["C", 0.3368, 0.004, 0.014], ["C", 0.1685, 0.1703, 0.0137], ["C", 0.3357, 0.5011, 0.0141], ["C", 0.5045, 0.8379, 0.0132], ["C", 0.5031, 0.3353, 0.0136], ["C", 0.6713, 0.6673, 0.0143], ["C", 0.8354, 0.0032, 0.0149], ["C", 0.6668, 0.1694, 0.0136], ["C", 0.8383, 0.5012, 0.0141], ["C", 0.0025, 0.8385, 0.0143], ["C", 0.0009, 0.3341, 0.0128], ["Si", 0.1675, 0.6673, 0.0563], ["Si", 0.3343, 0.0007, 0.0565], ["Si", 0.1667, 0.1673, 0.0564], ["Si", 0.3333, 0.4997, 0.0566], ["Si", 0.5007, 0.8346, 0.0562], ["Si", 0.5005, 0.3334, 0.0564], ["Si", 0.6675, 0.6665, 0.0567], ["Si", 0.8339, 0.0007, 0.0568], ["Si", 0.6664, 0.167, 0.0562], ["Si", 0.8341, 0.4997, 0.0565], ["Si", 0.0002, 0.8344, 0.0566], ["Si", 0.9999, 0.3332, 0.056], ["C", 0.1667, 0.5, 0.0707], ["C", 0.3333, 0.8333, 0.0707], ["C", 0.1667, 1.0, 0.0707], ["C", 0.3333, 0.3333, 0.0707], ["C", 0.5, 0.6667, 0.0707], ["C", 0.5, 0.1667, 0.0707], ["C", 0.6667, 0.5, 0.0707], ["C", 0.8333, 0.8333, 0.0707], ["C", 0.6667, 1.0, 0.0707], ["C", 0.8333, 0.3333, 0.0707], ["C", 0.0, 0.6667, 0.0707], ["C", 0.0, 0.1667, 0.0707], ["Si", 0.1667, 0.5, 0.1132], ["Si", 0.3333, 0.8333, 0.1132], ["Si", 0.1667, 1.0, 0.1132], ["Si", 0.3333, 0.3333, 0.1132], ["Si", 0.5, 0.6667, 0.1132], ["Si", 0.5, 0.1667, 0.1132], ["Si", 0.6667, 0.5, 0.1132], ["Si", 0.8333, 0.8333, 0.1132], ["Si", 0.6667, 1.0, 0.1132], ["Si", 0.8333, 0.3333, 0.1132], ["Si", 0.0, 0.6667, 0.1132], ["Si", 0.0, 0.1667, 0.1132], ["C", 0.1667, 0.6667, 0.1274], ["C", 0.3333, 0.0, 0.1274], ["C", 0.1667, 0.1667, 0.1274], ["C", 0.3333, 0.5, 0.1274], ["C", 0.5, 0.8333, 0.1274], ["C", 0.5, 0.3333, 0.1274], ["C", 0.6667, 0.6667, 0.1274], ["C", 0.8333, 0.0, 0.1274], ["C", 0.6667, 0.1667, 0.1274], ["C", 0.8333, 0.5, 0.1274], ["C", 0.0, 0.8333, 0.1274], ["C", 0.0, 0.3333, 0.1274], ["Si", 0.1667, 0.6667, 0.1699], ["Si", 0.3333, 0.0, 0.1699], ["Si", 0.1667, 0.1667, 0.1699], ["Si", 0.3333, 0.5, 0.1699], ["Si", 0.5, 0.8333, 0.1699], ["Si", 0.5, 0.3333, 0.1699], ["Si", 0.6667, 0.6667, 0.1699], ["Si", 0.8333, 0.0, 0.1699], ["Si", 0.6667, 0.1667, 0.1699], ["Si", 0.8333, 0.5, 0.1699], ["Si", 0.0, 0.8333, 0.1699], ["Si", 0.0, 0.3333, 0.1699], ["C", 1.0, 0.5, 0.1839], ["C", 0.1667, 0.8333, 0.1839], ["C", 0.0, 0.0, 0.1839], ["C", 0.1667, 0.3333, 0.1839], ["C", 0.3333, 0.6667, 0.1839], ["C", 0.3333, 0.1667, 0.1839], ["C", 0.5, 0.5, 0.1839], ["C", 0.6667, 0.8333, 0.1839], ["C", 0.5, 1.0, 0.1839], ["C", 0.6667, 0.3333, 0.1839], ["C", 0.8333, 0.6667, 0.1839], ["C", 0.8333, 0.1667, 0.1839], ["Si", 1.0, 0.5, 0.2265], ["Si", 0.1667, 0.8333, 0.2265], ["Si", 0.0, 0.0, 0.2265], ["Si", 0.1667, 0.3333, 0.2265], ["Si", 0.3333, 0.6667, 0.2265], ["Si", 0.3333, 0.1667, 0.2265], ["Si", 0.5, 0.5, 0.2265], ["Si", 0.6667, 0.8333, 0.2265], ["Si", 0.5, 1.0, 0.2265], ["Si", 0.6667, 0.3333, 0.2265], ["Si", 0.8333, 0.6667, 0.2265], ["Si", 0.8333, 0.1667, 0.2265], ["C", 0.1667, 0.6667, 0.2407], ["C", 0.3333, 0.0, 0.2407], ["C", 0.1667, 0.1667, 0.2407], ["C", 0.3333, 0.5, 0.2407], ["C", 0.5, 0.8333, 0.2407], ["C", 0.5, 0.3333, 0.2407], ["C", 0.6667, 0.6667, 0.2407], ["C", 0.8333, 0.0, 0.2407], ["C", 0.6667, 0.1667, 0.2407], ["C", 0.8333, 0.5, 0.2407], ["C", 0.0, 0.8333, 0.2407], ["C", 0.0, 0.3333, 0.2407], ["H", 0.1667, 0.6667, 0.2647], ["H", 0.3333, 0.0, 0.2647], ["H", 0.1667, 0.1667, 0.2647], ["H", 0.3333, 0.5, 0.2647], ["H", 0.5, 0.8333, 0.2647], ["H", 0.5, 0.3333, 0.2647], ["H", 0.6667, 0.6667, 0.2647], ["H", 0.8333, 0.0, 0.2647], ["H", 0.6667, 0.1667, 0.2647], ["H", 0.8333, 0.5, 0.2647], ["H", 0.0, 0.8333, 0.2647], ["H", 0.0, 0.3333, 0.2647], ["O", 0.8136, 0.149, 0.963], ["Lu", 0.3044, 0.4797, 0.6863], ["O", 0.3326, 0.0158, 0.9076], ["Lu", 0.1633, 0.0144, 0.9355], ["O", 0.4893, 0.491, 0.656], ["O", 0.8742, 0.5123, 0.8539], ["O", 0.9767, 0.3606, 0.9024], ["Lu", 0.6303, 0.1167, 0.6815], ["O", 0.4725, 0.9596, 0.6525], ["Lu", 0.197, 0.7001, 0.9373], ["O", 0.6479, 0.3039, 0.6535], ["O", 0.8109, 0.0293, 0.8321], ["O", 0.6836, 0.9844, 0.7091], ["O", 0.4753, 0.6548, 0.7985], ["Lu", 0.6643, 0.6727, 0.6878], ["O", 0.1315, 0.1564, 0.9053], ["O", 0.6524, 0.4902, 0.7095], ["O", 0.2175, 0.2611, 0.7975], ["Lu", 0.8275, 0.197, 0.8676], ["Lu", 0.1057, 0.5375, 0.8707], ["O", 0.5061, 0.5054, 0.9636], ["O", 0.5034, 0.0116, 0.9607], ["O", 0.1435, 0.5562, 0.7005], ["Lu", 0.1919, 0.0292, 0.6831], ["O", 0.2135, 0.4484, 0.7556], ["O", 0.6028, 0.9871, 0.7683], ["Lu", 0.6941, 0.6579, 0.8029], ["O", 0.1445, 0.3387, 0.6536], ["O", 0.7803, 0.2901, 0.7109], ["Lu", 0.9829, 0.1937, 0.9317], ["O", 0.9784, 0.5115, 0.6526], ["O", 0.9938, 0.1969, 0.7115], ["O", 0.436, 0.0896, 0.703], ["O", 0.4884, 0.8831, 0.8574], ["O", 0.1676, 0.8533, 0.7098], ["O", 0.8962, 0.8401, 0.7027], ["Lu", 0.1428, 0.8182, 0.807], ["Lu", 0.1147, 0.58, 0.7485], ["Lu", 0.9994, 0.0476, 0.8121], ["O", 0.3757, 0.9789, 0.8098], ["O", 0.0185, 0.3562, 0.8376], ["Lu", 0.2451, 0.4778, 0.8056], ["O", 0.279, 0.6115, 0.9026], ["Lu", 0.1634, 0.2362, 0.747], ["O", 0.9558, 0.0587, 0.7644], ["O", 0.1701, 0.8503, 0.9639], ["O", 0.6956, 0.2167, 0.8322], ["Lu", 0.5233, 0.7611, 0.7528], ["Lu", 0.602, 0.0007, 0.8166], ["O", 0.4418, 0.2376, 0.8481], ["Lu", 0.81, 0.1366, 0.7457], ["Lu", 0.2719, 0.2625, 0.8685], ["O", 0.6867, 0.8335, 0.9647], ["Lu", 0.345, 0.9776, 0.8613], ["O", 0.1677, 0.0454, 0.8403], ["O", 0.9365, 0.6259, 0.7379], ["O", 0.7983, 0.0517, 0.9039], ["O", 0.1481, 0.7739, 0.8534], ["Lu", 0.9764, 0.6741, 0.6871], ["O", 0.4441, 0.3694, 0.9034], ["O", 0.8194, 0.6588, 0.6539], ["Lu", 0.9427, 0.8362, 0.7501], ["O", 0.678, 0.274, 0.8987], ["Lu", 0.3843, 0.0031, 0.7484], ["O", 0.3093, 0.4783, 0.8532], ["Lu", 0.3693, 0.1798, 0.8023], ["O", 0.1188, 0.6064, 0.798], ["O", 0.6858, 0.8379, 0.6538], ["O", 0.1621, 0.8289, 0.6542], ["O", 0.3381, 0.1678, 0.651], ["O", 0.0204, 0.5163, 0.9622], ["Lu", 0.8728, 0.4094, 0.811], ["O", 0.5032, 0.2281, 0.7631], ["O", 0.8841, 0.3481, 0.766], ["O", 0.3312, 0.1682, 0.9631], ["O", 0.8272, 0.1615, 0.6533], ["O", 0.7169, 0.744, 0.7575], ["Lu", 0.8547, 0.4554, 0.9273], ["O", 0.4748, 0.6626, 0.7078], ["Lu", 0.6868, 0.6568, 0.9383], ["Lu", 0.9698, 0.352, 0.6824], ["O", 0.3294, 0.6527, 0.6534], ["O", 0.3461, 0.6622, 0.9631], ["O", 0.0011, 0.0187, 0.9628], ["O", 0.5601, 0.7212, 0.9119], ["O", 0.9325, 0.8139, 0.8046], ["Lu", 0.3238, 0.7936, 0.6881], ["O", 0.3299, 0.7781, 0.7417], ["O", 0.6758, 0.3442, 0.9621], ["O", 0.7608, 0.5732, 0.904], ["O", 0.8527, 0.6636, 0.9639], ["O", 0.2883, 0.266, 0.7061], ["Lu", 0.9226, 0.7085, 0.8706], ["O", 0.189, 0.9894, 0.7692], ["O", 0.1732, 0.344, 0.9615], ["O", 0.7268, 0.4857, 0.7937], ["Lu", 0.347, 0.4918, 0.9317], ["Lu", 0.4949, 0.3136, 0.685], ["Lu", 0.6367, 0.4094, 0.8677], ["O", 0.6719, 0.637, 0.8518], ["Lu", 0.503, 0.2126, 0.9305], ["O", 0.0239, 0.0116, 0.6522], ["Lu", 0.496, 0.6868, 0.8664], ["Lu", 0.6278, 0.9395, 0.9334], ["O", 0.0339, 0.6544, 0.9053], ["Lu", 0.7233, 0.4118, 0.7473], ["Lu", 0.863, 0.0057, 0.6821]]}, "definitions": "The barrier for holes is the channel's valence edge less the insulator's, and that for electrons is the insulator's conduction edge less the channel's. By our own rule, the glass's valence edge passes over one filled level for every 20 anions, which in oxides usually puts it 0.2 to 0.7 eV under the highest, and with nitrogen can put it further. Its conduction edge passes over up to as many empty levels that are spread over fewer than ten atoms.", "notes_on_the_results": {"caveats": ["Half or more of this design's stacks partly crystallised, so its mean barriers aren't those of a wholly amorphous insulator."]}, "run_times": ["r²SCAN and HSE06 on the channel's crystal (8 atoms): 8 s on 16 vCPUs (Intel Xeon).", "melt, quench and vibrations of the glass with PET-MAD, 6 runs (100 atoms): 776 to 1,995 s each on 4 vCPUs (AMD EPYC, Intel Xeon).", "r²SCAN relaxation of the glass in the DFT code, 6 runs (100 atoms): 135 to 831 s each on 16 vCPUs (AMD EPYC).", "levels of the glass in the DFT code, once with HSE06 and twice with dielectric-dependent PBE0, 6 runs (100 atoms): 531 to 915 s each on 16 vCPUs (AMD EPYC, Intel Xeon).", "melt and quench of the insulator on the channel with PET-MAD, 10 runs (275 atoms): 764 to 1,769 s each on 16 vCPUs (AMD EPYC, Intel Xeon).", "r²SCAN relaxation of the stack in the DFT code, 10 runs (371 atoms): 278 to 1,493 s each on 16 vCPUs (AMD EPYC, Intel Xeon)."]}